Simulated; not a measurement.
{"material": "amorphous Zr₈₄Al₁₆ oxide", "nominal_atomic_percent": {"Al": 5.48, "O": 65.75, "Zr": 28.77}, "how_its_cells_were_made": "The learned potential PET-MAD-S 1.6 cooled 6 melts of about 101 atoms (starting temperature 3400 to 4200 K) at 75 to 93 K/ps, with its pressure corrected to DFT's, to 45% of their starting temperature, and then to 300 K in a few ps. VASP, in r²SCAN+rVV10 without spin, then relaxed each glass's atoms and volume at 0 K. Springs kept the hot anions from pairing. So fast a quench leaves more disorder than a real glass has, and the composition may really crystallise or unmix.", "cell": "Number 2 of 6. One cell's values scatter about the glass's.", "atoms_in_the_cell": {"Al": 6, "O": 67, "Zr": 29}, "structure": {"method": "A learned potential's quench, last relaxed in r²SCAN+rVV10 by our DFT code.", "cubic_cell_side_angstrom": 10.881, "positions_angstrom": {"Al": [[6.35, 9.05, 0.87], [3.64, 9.24, 2.6], [8.21, 7.03, 7.7], [9.66, 7.82, 5.05], [7.69, 4.93, 5.12], [9.49, 8.44, 10.65]], "O": [[3.0, 5.02, 7.39], [0.17, 3.88, 6.29], [4.64, 4.2, 5.64], [2.67, 7.25, 10.82], [9.44, 6.71, 0.37], [5.69, 9.4, 2.5], [10.61, 5.07, 3.03], [1.16, 0.34, 0.32], [6.55, 6.22, 5.46], [5.29, 5.45, 2.86], [1.84, 3.72, 4.16], [10.31, 9.54, 4.98], [0.09, 8.72, 0.96], [8.77, 3.8, 9.74], [2.76, 5.04, 1.97], [8.01, 4.56, 1.56], [10.8, 4.28, 0.38], [1.96, 10.58, 8.95], [1.93, 6.26, 4.34], [9.44, 7.47, 8.94], [4.42, 3.02, 3.42], [4.54, 9.98, 7.75], [6.43, 1.3, 3.59], [7.17, 3.74, 3.86], [8.21, 1.33, 8.05], [9.16, 10.61, 2.6], [10.0, 7.77, 3.31], [9.23, 1.13, 10.57], [4.11, 6.75, 5.28], [8.01, 9.27, 0.22], [2.07, 2.2, 2.05], [3.35, 4.84, 10.17], [6.43, 0.85, 6.12], [5.54, 4.55, 0.42], [4.07, 7.27, 8.19], [9.1, 1.09, 5.21], [6.42, 2.19, 9.56], [0.97, 0.51, 3.81], [3.41, 2.22, 8.35], [7.38, 3.57, 6.22], [4.45, 2.14, 0.48], [3.66, 0.25, 2.89], [7.36, 7.2, 2.74], [5.53, 7.68, 0.02], [10.48, 9.54, 9.6], [0.76, 5.15, 8.69], [6.52, 7.2, 7.97], [1.34, 7.93, 8.76], [0.34, 7.27, 5.98], [10.02, 2.51, 2.43], [1.73, 9.69, 6.37], [5.74, 10.25, 10.49], [7.26, 9.81, 8.37], [4.16, 9.08, 4.5], [8.62, 5.33, 7.84], [0.59, 2.43, 8.86], [1.93, 8.91, 3.33], [9.12, 5.95, 4.91], [4.06, 7.48, 2.53], [10.23, 10.72, 7.44], [5.75, 4.36, 8.27], [6.92, 9.35, 5.11], [8.88, 8.27, 6.61], [3.2, 9.65, 0.88], [1.74, 1.65, 6.2], [4.12, 1.1, 5.38], [7.44, 2.04, 1.43]], "Zr": [[2.48, 6.25, 8.99], [6.06, 3.51, 2.04], [9.08, 3.01, 0.71], [3.09, 0.33, 7.42], [3.6, 5.02, 3.97], [1.08, 3.96, 2.0], [4.24, 6.16, 0.91], [2.64, 1.77, 4.05], [0.29, 5.29, 4.97], [5.52, 10.6, 4.45], [7.41, 0.41, 9.83], [5.5, 8.68, 8.94], [8.99, 6.2, 2.24], [3.07, 0.84, 1.0], [5.75, 7.47, 3.86], [1.65, 3.43, 7.55], [10.85, 9.57, 2.84], [9.9, 5.45, 9.57], [5.81, 2.63, 5.15], [0.04, 0.7, 9.53], [8.52, 1.4, 3.24], [1.64, 9.07, 10.55], [0.12, 0.48, 5.62], [4.63, 3.31, 9.72], [7.58, 3.32, 8.2], [7.98, 10.59, 6.61], [2.41, 8.09, 5.08], [5.04, 5.85, 6.97], [10.85, 8.76, 7.58]]}}, "density": {"method": "The volume that VASP's r²SCAN+rVV10 gave after the learned potential's quench.", "known_error": "It was 4% from the measured density (root mean square) in 45 oxide glasses and dense films.", "g_per_cm3": 5.0}, "thermal_conductivity": {"method": "Calculated by the harmonic theory of Allen and Feldman, in r²SCAN+rVV10 without spin, by our plane-wave PAW DFT code. That relaxed the cell's atoms again at its volume, to 0.003 eV/Å, and found its force constants by perturbation theory, at 500 eV and Γ. They were interpolated to 4×4×4 wavevectors, with the long-ranged forces of the Born charges. A mode's diffusivity sums its couplings to the others by the heat flux, and we gave that sum's delta function a Gaussian's standard deviation of 1.2 meV, which is four spacings of the lower half of the modes. The modes have Bose–Einstein statistics, and the structure is frozen at every temperature. Anharmonicity, the long free paths of sound waves, any electrons' heat and a film's interfaces are left out.", "known_error": "It usually reads low, and it failed its check on films. For about 55 bulk oxide glasses at room temperature, it gave a median 0.8 of the measured value, and 0.65 to 1.1 for eight in ten. About a quarter of those were measured as diffusivities, which we multiplied by our own heat capacities. For 19 oxide and nitride films the median was 0.8 too, but that range was 0.5 to 1.6, and it predicted the changes between one laboratory's films no better than assuming none. In–Zn and In–Ga–Zn oxides read 0.45 to 0.75, and no oxide of Hf or Zr could be checked. Other temperatures are nearly unchecked, and the cold values can be much lower still, as Si₃N₄'s was at 100 K.", "at_300_k_w_per_m_k": 0.981, "along_x_y_and_z_at_300_k_w_per_m_k": [0.921, 1.07, 0.952], "by_temperature_w_per_m_k": {"100 K": 0.455, "150 K": 0.656, "200 K": 0.802, "250 K": 0.907, "300 K": 0.981, "400 K": 1.08, "500 K": 1.13, "600 K": 1.16}}, "dielectric_response": {"method": "Perturbation theory in r²SCAN+rVV10 by our DFT code, on a shifted 2×2×2 mesh, with the ions' part from the harmonic modes at Γ. One soft mode can dominate that part in a cell.", "known_error": "These weren't themselves checked against measurements. In 356 oxide cells both constants were a median 2% above those of a method in VASP, whose static constant erred by about 25% against measured oxides. That one was 1.6 to 1.8 times too high for five of nine films with much La or Zr, and only 0.4 to 0.6 of the four highest measured constants, those of Nb₂O₅, SrTa₂O₆, LaLuO₃ and a bismuth borate.", "electronic_dielectric_constant": 4.32, "static_dielectric_constant": 19.7, "mean_born_charges_e": {"Al": 3.02, "O": -2.47, "Zr": 5.07}}, "run_times": ["r²SCAN+rVV10 relaxation, perturbation theory with a field and Allen–Feldman sums in our DFT code (102 atoms): 531 s on 16 vCPUs (AMD EPYC)."]}